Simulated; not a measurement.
{"formula": "HfTaNiP", "space_group": "P2_1/m", "property": "plasma frequency and Fermi velocity", "method": {"name": "r²SCAN", "program": "The DFT code and BoltzTraP2 26.3.1", "known_error": "In our tests on 28 metals, its plasma frequencies missed the measured ones by 13% in the median and were mostly too high, most of all in the magnets Fe and FeSn, at 1.7 and 2.6 times the measured."}, "notes": ["BoltzTraP2 interpolated the bands from 480 irreducible k-points. The sums over the Fermi surface are at 300 K, without spin–orbit coupling. The plasma frequency is Drude's, unscreened. All electrons are taken to have one mean free path λ, which isn't calculated. Correlations that make electrons heavier are left out."], "values": {"plasma_frequency_eV": 3.86, "rms_fermi_velocity_1e5_m_per_s": 3.64, "resistivity_times_mean_free_path_1e-16_ohm_m2": 13.0, "lowest_plasma_frequency_eV": 2.65, "highest_plasma_frequency_eV": 5.28, "resistivity_times_mean_free_path_along_best_axis_1e-16_ohm_m2": 7.01, "resistivity_times_mean_free_path_along_worst_axis_1e-16_ohm_m2": 26.1}, "structure": {"cell": {"a": 5.093, "b": 3.517, "c": 7.192, "beta": 110.31}, "sites": [["Hf", "2e", 0.2025, 0.25, 0.4197], ["Ta", "2e", 0.1968, 0.25, 0.9277], ["Ni", "2e", 0.6382, 0.25, 0.7952], ["P", "2e", 0.6447, 0.25, 0.2795]], "relaxed_in": "r²SCAN", "starting_structure": "a calculated one, made by putting other elements into a structure from the Materials Project or the Crystallography Open Database and relaxing it with the learned potential PET-OMat"}, "ground_state": {"method": "r²SCAN", "program": "dft", "energy_above_hull_meV_per_atom": 43, "magnetic_order": "none"}, "notes_on_the_results": {"notes": ["The plasma frequency is 5.28 eV along b, 3.13 at 15° from a and 2.65 at 15° from the normal to the ab plane, with a root mean square of 3.86. On their own k-mesh, these sums have 0.65 states per eV and atom at the Fermi level.", "The resistivity times λ is 7.01 × 10⁻¹⁶ Ω m² along b, 20.0 at 8° from a and 26.1 at 8° from the normal to the ab plane, with a harmonic mean of 13.0."]}, "run_times": {"this_property": ["r²SCAN single point with band energies, 3 runs (8 atoms, 378 k-points): from 10 s (bands at 180 k-points) to 20 s (bands at 480 k-points) on 16 vCPUs, summing to 45 s.", "BoltzTraP2, band interpolation and Boltzmann transport, 2 runs (8 atoms, 5 bands): 3 s (180 irreducible k-points) and 4 s (480 irreducible k-points) on 4 vCPUs (AMD EPYC).", "Together these used 12 vCPU-minutes."]}}